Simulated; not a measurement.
{"film": "amorphous In–Zn oxide (In:Zn = 1:1)", "defect": "one added H", "method": "Plane-wave PAW DFT in VASP 6.6.1, with the potentials In_d, Ga_d_GW, Zn, O and H, at 450 eV, in a periodic amorphous cell of about 72 metal atoms, made self-consistent at the one k-point (¼, ¼, ¼). Each run begins with a rough one in PBEsol, which in a charged cell gives a BRMIX warning, as it starts from neutral atoms. Every run is a single point at a structure that r²SCAN relaxed in our DFT code, in a cell that a learned potential had quenched. A defect's structure is a minimum from a search about one site. It needn't be the lowest there, nor its charge the stable one. The cell has one defect for about 100 O, and a uniform background cancels any charge. Its O are matched to the perfect film's by the least movement, which also names any vacant site, and a distance from the defect is from the nearest of that site and its H. r²SCAN and LAK are meta-GGAs, and HSE06 is a screened hybrid. A quadrupole coupling, as NMR sees it, is C_Q = eQV_zz/h, where V_zz is the largest principal value in size of the electric field gradient at the nucleus, with the atoms at rest and no spin. η is that tensor's asymmetry, from 0 to 1, and near 1 the sign of C_Q means little. Q is 2.85783 for ²H, −25.58 for ¹⁷O, 772 for ¹¹⁵In, 107 for ⁷¹Ga and 122 for ⁶⁷Zn, in mb (Pyykkö, Mol. Phys. 116, 1328, 2018), the last good to 8%. The cores are frozen, so their polarisation is left out. The atoms described are any H, any hydroxyl's O, the nearest metal to any H on metal and, where electrons are trapped, the nearby metal or pair of metals whose spheres gain most s electrons in r²SCAN. Beside an H, those must also match the metals that hold the electrons in our DFT code. If that leaves no O or no metal, the most changed one is added, which is that within 4 Å whose 1s level the defect moves most, up or down. In, Ga and Zn count as bonded to O within 2.65, 2.35 and 2.5 Å, and to H within 2.45, 2.2 and 2.25, and H to O within 1.3.", "film's_making": "The film is modelled by 7 cubic, periodic and stoichiometric cells of 162 atoms, with no surface and no hydrogen of their own. A learned potential cooled each from a melt, at 10 K/ps from 1,900 to 700 K, at no pressure. 5 more of this film's cells were dropped for beginning to crystallise. r²SCAN relaxed the cells to zero pressure, though a cube keeps a shear stress of about 1 GPa, and aged them: it put a vacancy (neutral, and +2) or a proton at each O, or a hydride beside each metal atom, relaxed, undid that and relaxed again, and kept any form that was over 0.04 eV lower with no O–O or metal–metal bond. A wider search can still find lower ones. A sputtered or ALD film isn't made so, and its structure may differ.", "known_errors": "Against PySCF's r²SCAN with all electrons in 11 small molecules, the gradients at In, Ga and Zn were on average 10 to 12% too small with the usual potentials, and 2 to 4% with semicore ones, which free the next s and p shells. With either they were about 4% too small at O, and 3% too large at H. In four cells of amorphous InGaZnO₄, semicore potentials raised In's by 10%, Ga's by 9% and Zn's by 4%. No value here is corrected for that. In five defects' cells with the usual potentials, a cutoff of 600 eV or four k-points moved an element's in r²SCAN by under 1% on average. No larger cell was tried, and no second code has repeated a film.", "lab_check": "Against seven measured couplings of Zn, Ga and O in crystalline oxides and hydroxides, r²SCAN's median miss was 20%, which misses our bar of 15%, LAK's 20% and HSE06's 18%. r²SCAN's were 20 to 26% too small at three Ga, 43% at the one Zn, and up to 17% too large at three O. With semicore potentials, which we tried afterwards, its median miss was 18%. We found none at In or H, or in a film.", "series": "Quadrupole couplings: added H atoms in amorphous In–Zn oxide (In:Zn = 1:1)", "cell": {"name": "cell 2, site 93", "atoms_with_no_defect": "In36 Zn36 O90", "side_Å": 12.77, "film's_density_g/cm³": 6.32}, "charge": "−1", "hydrogen_is": "H on metal", "atoms_within_4_Å_of_the_defect_or_described_below,_by_their_numbers_in_this_cell,_xyz_in_Å": "H 162: 0.00 0.00 0.00; Zn 37: -0.77 -0.04 1.51; Zn 50: -0.14 -0.98 -1.55; In 10: 0.25 1.95 -0.99; O 121: 1.87 -0.82 -1.72; O 107: 0.40 2.43 1.09; O 156: -1.89 1.69 -0.99; O 93: -1.59 -1.77 1.51; O 158: 0.08 0.82 -2.88; O 146: -2.08 -1.20 -1.81; O 139: 0.52 0.07 2.98; O 128: 0.32 -2.91 -0.97; Zn 66: 1.60 1.60 2.41; Zn 52: -2.95 -1.56 0.09; O 149: -2.27 1.08 2.20; O 161: 2.40 1.87 -1.45; In 13: 3.43 0.24 -0.52; In 11: -0.30 -3.33 1.07; O 136: 3.23 0.77 1.56; Zn 58: -3.42 1.65 0.67; O 97: 1.35 -2.89 2.18; In 21: -1.25 2.96 2.17; In 25: 2.43 -2.88 -1.26", "about_this_form": ["This form came from a search for H on metal, which usually isn't the lowest at this charge: in r²SCAN a hydroxyl beside a metal–metal bond is often lower.", "The film doesn't go back once this defect is undone, so its changes include a lasting rearrangement."], "nuclei": [{"nucleus": "²H of atom 162", "is": "an H on metal", "neighbours_(and_how_many_O_each_metal_has)": "Zn at 1.69 Å (3 O), Zn at 1.84 Å (4 O), In at 2.20 Å (5 O); nearest O at 2.67 and 2.69 Å", "C_Q_MHz": {"r²SCAN": 0.048, "LAK": 0.049, "HSE06": 0.05}, "η": {"r²SCAN": 0.58, "LAK": 0.59, "HSE06": 0.57}}, {"nucleus": "¹⁷O of atom 121", "is": "the most changed O within 4 Å", "neighbours_(and_how_many_O_each_metal_has)": "Zn at 2.02 Å (4 O), In at 2.18 Å (6 O), In at 2.19 Å (5 O), In at 2.23 Å (6 O)", "from_the_defect_Å": 2.67, "in_the_perfect_film": "Zn at 2.00 Å (4 O), Zn at 2.06 Å (4 O), In at 2.16 Å (6 O), In at 2.32 Å (5 O)", "moved_from_there_Å": 2.13, "in_the_perfect_film_in_r²SCAN": {"C_Q_MHz": -2.45, "η": 0.26}, "C_Q_MHz": {"r²SCAN": 1.84, "LAK": 1.73, "HSE06": 2.01}, "η": {"r²SCAN": 0.65, "LAK": 0.69, "HSE06": 0.57}}, {"nucleus": "⁶⁷Zn of atom 37", "is": "the nearest metal to an H on metal", "neighbours": "O at 1.92, 1.96 and 2.00 Å; H at 1.69 Å; nearest metal Zn at 3.01 Å", "from_the_defect_Å": 1.69, "in_the_perfect_film": "O at 1.93, 1.95, 2.05 and 2.06 Å; nearest metal Zn at 2.96 Å", "moved_from_there_Å": 0.18, "in_the_perfect_film_in_r²SCAN": {"C_Q_MHz": 15.8, "η": 0.7}, "C_Q_MHz": {"r²SCAN": 8.6, "LAK": 8.8, "HSE06": 8.8}, "η": {"r²SCAN": 0.85, "LAK": 0.8, "HSE06": 0.82}}], "other_atoms_within_4_Å": {"columns": "the atom (and its neighbours), its distance from the defect in Å, C_Q in MHz in the perfect film in r²SCAN, the same here in r²SCAN, LAK and HSE06, and η here in r²SCAN", "rows": ["Zn 50 (4 O and 1 H, was 4 O) 1.84 26.6 26.4 26.8 26.3 0.90", "In 10 (5 O and 1 H, was 6 O) 2.20 -159 61 61 63 0.01", "O 107 (In2Zn) 2.69 3.82 4.76 4.43 4.97 0.65", "O 156 (In3Zn) 2.72 2.61 -2.31 -2.14 -2.45 0.92", "O 93 (InZn3) 2.82 -2.01 1.82 1.72 1.94 0.78", "O 158 (In2Zn2) 2.99 2.59 2.78 2.61 2.95 0.49", "O 146 (InZn3) 3.01 1.54 1.55 1.42 1.67 0.64", "O 139 (InZn3) 3.02 -1.75 -1.79 -1.71 -1.89 0.48", "O 128 (In2Zn2) 3.09 3.39 3.25 3.12 3.37 0.89", "Zn 66 (4 O) 3.30 22.7 20.7 21.1 21.2 0.58", "Zn 52 (4 O) 3.33 -21.9 -23.9 -24.3 -24.8 0.49", "O 149 (InZn3) 3.34 -2.14 -2.21 -2.12 -2.28 0.74", "O 161 (In4) 3.37 -2.08 1.41 1.27 1.52 0.51", "In 13 (6 O, was 5 O) 3.47 225 217 213 228 0.73", "In 11 (5 O) 3.51 230 138 137 145 0.70", "O 136 (InZn3) 3.67 -2.16 -2.18 -2.04 -2.34 0.74", "Zn 58 (5 O) 3.86 -14.7 -17.9 -18.3 -18.5 0.52", "O 97 (InZn2) 3.86 4.43 4.00 3.66 4.25 0.87", "In 21 (5 O) 3.88 81 -103 -101 -109 0.90", "In 25 (5 O) 3.97 175 -105 -104 -111 0.65"]}, "run_times": ["r²SCAN ground state, with core levels and field gradients, in VASP, 2 runs (162 to 163 atoms): 712 to 1,083 s each on 16 vCPUs (AMD EPYC, Intel Xeon).", "LAK ground state, with core levels and field gradients, in VASP (163 atoms): 888 s on 16 vCPUs (AMD EPYC).", "HSE06 ground state, with core levels and field gradients, in VASP (163 atoms): 2,234 s on 16 vCPUs (Intel Xeon)."]}